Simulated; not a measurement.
{"formula": "ScWMn4", "space_group": "F-43m", "property": "Bader charges", "method": {"name": "r²SCAN, with Bader's analysis of the density", "program": "our DFT code", "known_error": "In our tests on over 100 crystals, our DFT code's and VASP's mean charges of an element differed by 0.01 e in the median, and by about 0.3 e at most, in perchlorates, where our DFT code's match a calculation with all the electrons."}, "notes": ["A Bader charge is not an oxidation state: in a salt it's usually smaller, and in an alloy it also counts how the atoms share the space.", "Our own script averages the atoms' charges, and gives any maximum of the density on a bond between two like atoms of a non-metal or metalloid to those atoms.", "Electrons between the atoms, as in an electride, count as an atom's unless the density has a maximum there.", "The values leave out spin–orbit coupling.", "The remaining notes are on the crystal's structure and ground state.", "r²SCAN can give a metal moments that are too large, or that the real one lacks, and can choose the wrong order.", "r²SCAN's large moments on Mn made several metals' volumes over 5% too large in our tests."], "caution": "The crystal's structure or ground state is in some doubt; see the notes after the results.", "values": {"mean_charges_e": {"Sc": 1.52, "W": -0.59, "Mn": -0.23}, "mean_basin_volumes_Å3": {"Sc": 10.4, "W": 22.1, "Mn": 14.0}}, "structure": {"cell": {"a": 7.075}, "sites": [["Sc", "4a", 0, 0, 0], ["W", "4c", 0.25, 0.25, 0.25], ["Mn", "16e", 0.6247, 0.6247, 0.6247]], "relaxed_in": "r²SCAN", "starting_structure": "a calculated one from the Alexandria database"}, "ground_state": {"method": "r²SCAN", "program": "our DFT code", "energy_above_hull_meV_per_atom": 162, "magnetic_order": "antiferromagnetic"}, "notes_on_the_results": {"notes": ["The remaining notes are on the crystal's structure and ground state.", "In its magnetic order, a distortion strains the crystal by up to 1.6% and shifts atoms by up to 0.04 Å, which is averaged out in the structure that is given."]}, "run_times": {"this_property": ["Our DFT code, r²SCAN single point with Bader charges (12 atoms, 500 k-points, spin-polarised): 40 s on 16 vCPUs (AMD EPYC)."]}}